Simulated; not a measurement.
{"formula": "Ca4PdAgAu2", "space_group": "R-3m", "property": "orbital make-up of the electronic states", "method": {"name": "r²SCAN, with Löwdin's projections of the states", "program": "our DFT code", "known_error": "In our tests on 61 crystals, our DFT code and VASP agreed within 0.05 eV on a centre and 1 point on a share nine times in ten, but another choice of orbitals often changes a share by 10 to 60% of itself, and typically moves a centre by 0.1 eV, or by 0.3 for an early metal's d and 0.7 for a metal's p."}, "notes": ["Our DFT code projects the states on free atoms' orbitals, made orthogonal by Löwdin's method, and our own script averages over energy, so counts and shares are approximate.", "A shell's centre is the mean energy of the middle 80% of its filled states, over all its element's atoms, and its marks are the means around their 10% and 90% points. Its count includes its share of the bonds, so a formally empty shell has one too.", "Energies are from the Fermi level, and states are counted down to −12 eV. A shell may have gaps between its marks, so its centre is a mean and needn't be a level. Weight in a distant band can pull a mark far out, and the centre too.", "Densities of states are of both spins, and are converged to about 5%, except beside narrow peaks and in dips. Those at the Fermi level are averaged over about 0.1 eV, so beside a steep edge they take in its tail.", "The empty d shell of Ca is projected on for the shares, and not for the counts.", "The d shell of Ca is wide enough to take in part of the neighbours' states, so its weight at the Fermi level can be too high.", "These states are calculated without spin–orbit coupling, which would split Au 5d."], "caution": "Some of these results are doubtful; see the notes after them.", "values": {"filled_shells": {"Pd 4d": {"electrons_per_atom": 9.7, "centre_eV": -2.75, "lower_mark_eV": -3.3, "upper_mark_eV": -2.3}, "Ag 4d": {"electrons_per_atom": 9.9, "centre_eV": -5.2, "lower_mark_eV": -5.5, "upper_mark_eV": -4.5}, "Au 5d": {"electrons_per_atom": 9.8, "centre_eV": -4.8, "lower_mark_eV": -5.2, "upper_mark_eV": -4.4}}, "states_at_the_fermi_level_per_eV_per_atom": 0.69, "mean_states_per_eV_per_atom_in_ranges_from_the_fermi_level": {"−1.5 to 0 eV": 0.28, "−0.3 to 0 eV": 0.51, "0 to 0.3 eV": 0.67, "0 to 1.5 eV": 0.57}, "shares_at_the_fermi_level_percent": {"Ca 3d": 55, "Pd 4d": 2, "Au 5d": 2, "the rest": 41}, "states_at_the_fermi_level_per_eV_per_atom_of_its_element": {"Ca 3d": 0.75, "Pd 4d": 0.11, "Ag 4d": 0.026, "Au 5d": 0.044}}, "structure": {"cell": {"a": 5.097, "c": 24.852}, "sites": [["Ca", "6c", 0, 0, 0.1217], ["Ca", "6c", 0, 0, 0.3719], ["Pd", "3a", 0, 0, 0], ["Ag", "3b", 0, 0, 0.5], ["Au", "6c", 0, 0, 0.2481]], "relaxed_in": "r²SCAN", "starting_structure": "a calculated one from the Alexandria database"}, "ground_state": {"method": "r²SCAN", "program": "our DFT code", "energy_above_hull_meV_per_atom": 38, "magnetic_order": "none"}, "notes_on_the_results": {"notes": ["Within 1.5 eV of the Fermi level the density of states, per eV and atom and averaged over about 0.1 eV, is highest (0.69) at the Fermi level. Within 1.5 eV of the Fermi level it is lowest (0.18) at −0.95 eV.", "The rest of the states lies in shells that aren't named, such as most elements' outer s, or in no orbital, as between the atoms. At the Fermi level it is so large that the named shells are a poor description. Most metals' empty p shells aren't projected on, so their neighbours' counts and shares take in part of that weight."]}, "run_times": {"this_property": ["Our DFT code, r²SCAN single point with density of states, 2 runs (8 atoms, 8×8×8 k-mesh, 15×15×15 k-mesh for the density of states): 22 to 24 s each on 16 vCPUs (AMD EPYC).", "Of these, the runs added for the analysis of the shells (methods run: r²SCAN) used 5.9 vCPU-minutes.", "Of these, the runs added for the analysis of the Fermi level (methods run: r²SCAN) used 6.4 vCPU-minutes.", "A calculation may also rest on runs that weren't added for it."]}}